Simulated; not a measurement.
{"formula": "ScCo2Si2", "space_group": "I4/mmm", "property": "relaxed structure and formation energy", "method": {"name": "r²SCAN", "program": "dft", "known_error": "On alloys and other crystals with few anions or none in our tests, it missed measured formation enthalpies by 0.05 eV per atom and volumes by 1.5% on average."}, "notes": ["A learned potential took the relaxation's first steps, and DFT finished it. No distortion of lower symmetry was looked for, except any that an order of spins or orbitals brings, so the crystal may be unstable against one.", "The hull is built from a list of measured and predicted phases of these elements, in the same method. Most of those were relaxed by a learned potential and then loosely by DFT, which in a few left the potential's cell as it was.", "In our tests the cohesive energies of 22 transition metals missed by 0.4 eV per atom on average, and a compound carries its elements' errors in proportion.", "The states at the Fermi level are averaged over about 0.1 eV.", "The formation energy is relative to hcp Sc (ferromagnetic in r²SCAN, unlike the real metal; the moments lower it by about 40 meV per atom), ferromagnetic fcc Co (lower in r²SCAN than its usual form) and diamond Si.", "r²SCAN puts the magnetic metals Cr, Fe and Co too low in energy beside many of their compounds, so one that has been made can seem unstable, most of all where that element is among its competing phases. In our tests, the formation energies of CoSb, Co₂P, Zr₂Co, HfCo₂, FeGe, FeSi and Cr₃Si lay about 0.1 to 0.2 eV per atom above measured ones, but those of Pt's alloys with Cr or Fe (CrPt₃, FePt, FePt₃ and Fe₃Pt) lay about as far below."], "structure": {"cell": {"a": 3.745, "c": 9.547}, "sites": [["Sc", "2a", 0, 0, 0], ["Co", "4d", 0, 0.5, 0.25], ["Si", "4e", 0, 0, 0.3753]], "relaxed_in": "r²SCAN", "before_relaxation": {"source": "a calculated one from the Materials Project", "space_group": "I4/mmm", "cell": {"a": 3.749, "c": 9.539}, "sites": [["Sc", "2a", 0, 0, 0], ["Co", "4d", 0, 0.5, 0.25], ["Si", "4e", 0, 0, 0.3753]]}}, "values": {"formation_energy_eV_per_atom": -0.72, "energy_above_hull_meV_per_atom": 0, "cohesive_energy_eV_per_atom": 5.28, "band_gap_eV": 0.0, "states_at_fermi_level_per_eV_per_atom": 0.42, "unenhanced_sommerfeld_coefficient_mJ_per_K2_per_mol_of_atoms": 0.98, "density_g_per_cm3": 5.43, "volume_Å3_per_atom": 13.39, "magnetic_order": "none", "dimensions_of_bonding": 3, "is_polar": false, "nearest_neighbours_Å": {"Co–Si": 2.22, "Sc–Si": 2.9}, "neighbours": {"Sc": "8 Si at 2.90 Å and 8 Co at 3.03 Å", "Co": "4 Si at 2.22 Å, 4 Co at 2.65 Å and 4 Sc at 3.03 Å [distorted cuboctahedron]", "Si": "4 Co at 2.22 Å, 1 Si at 2.38 Å and 4 Sc at 2.90 Å"}, "shortest_distances_of_other_pairs_Å": {"Sc–Sc": 3.75}, "lowest_mixture_of_other_formulas": [{"formula": "ScCoSi", "space_group": "Pnma", "share_of_atoms": 0.6, "formation_energy_eV_per_atom": -0.785, "structure_is_from": "the Materials Project"}, {"formula": "CoSi", "space_group": "P2_13", "share_of_atoms": 0.4, "formation_energy_eV_per_atom": -0.479, "structure_is_from": "the Materials Project"}], "energy_above_that_mixture_meV_per_atom": -58}, "notes_on_the_results": {"notes": ["Learned potentials relaxed some other structures of this formula and put them higher, and DFT didn't calculate them. The nearest is in space group Pbcm, and is estimated to lie about 75 meV per atom higher.", "The relaxed crystal is itself among the listed phases, one from the Materials Project, and the Materials Project or the COD lists a sample in its space group.", "No lower state came from starting with parallel or opposed spins."]}, "run_times": {"relaxation_and_ground_state": ["r²SCAN single point, 11 runs: from 3 s (5 atoms, 512 k-points, light settings) to 82 s (10 atoms, 256 k-points, spin-polarised, light settings) on 4 vCPUs, summing to 4.6 min.", "r²SCAN relaxation (5 atoms, 576 k-points, 5 steps): 21 s on 4 vCPUs (Intel Xeon 6975P-C).", "r²SCAN single point with band energies (5 atoms, 800 k-points, bands at 284 k-points): 8 s on 4 vCPUs (Intel Xeon 6975P-C).", "Together these used 20 vCPU-minutes."]}}